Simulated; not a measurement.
{"material": "Ga0.75Sc0.25N with La on 12.5% of the cation sites, stress-free", "series": ["Wurtzites with 6 La on cation sites, in a cell of 48 formula units, stress-free: the host changes", "Ga0.75Sc0.25N with 6 X on cation sites, in a cell of 48 formula units, stress-free: the element X changes", "Ga0.75Sc0.25N with n La on cation sites, in a cell of 48 formula units, stress-free: the number n changes"], "method": "Plane-wave PAW DFT in our DFT code, with static nuclei, in a neutral periodic cell of 48 formula units, Ga30Sc12La6N48. Structures were searched with the learned potential PET-MAD, which also proposed the steps, and relaxed on r²SCAN+rVV10's forces at the k-point (¼, ¼, ¼). Values in r²SCAN, PBEsol and LDA are each relaxed again in that functional, on its own lattice, and HSE06's are single points on the r²SCAN+rVV10 structures. Energies, gaps and charges are taken on four k-points that include Γ, after a search for lower electronic states, which also tries spin in the main method, and in the others if the gap is narrow. A gap is between the last filled and the first empty level there, a defect's included. The smooth cutoff is centred at 570 eV, or 510 eV in HSE06. The cell's size and c/a are free, and it keeps its hexagonal shape. The cations are in one fixed quasi-random arrangement. Coordinations are Hoppe's effective ones, with their weighted bond lengths. The dopants' and vacancies' sites aren't searched again in the reversed state, so it can differ in energy. Uniform reversal is a climbing elastic band on which the columns of atoms along c are held in step. The atoms are otherwise free. A barrier is its top over the starting state. That top wasn't tested for a second unstable direction, so a lower way may lie beside it. The polarisation is half the charge that a reversal moves along c, by Berry phases. Those phases, and the images' and the reversed state's energies, are at (¼, ¼, ¼). The steepest slope is the field along c at which the band's own path would run downhill throughout. Nothing is relaxed in a field, so it only estimates the intrinsic coercive field. Real films switch by nuclei and moving walls, at lower fields. The free path holds no atoms, and its barrier depends on the cell's size. It was searched with PET-MAD, on which its way between the saddles rests. The other methods have only the saddle that is highest in the main one.", "known_errors": ["The checks against measurements give mean differences, for r²SCAN+rVV10 unless another method is named. Our marks were set beforehand. A value's is in brackets, and changes between compositions or stresses have to be within 50% of their size, with 80% going the right way.", "The polarisation, against the remanent one of AlScN, AlBN, AlYN, AlGdN, GaScN and ZnMgO films: 7% off on 15 values (mark 10%); the changes are 37% off; 6 of 6 go the right way. This met our marks.", "The steepest slope of a uniform reversal's energy against its polarisation, in stress-free cells, against alloy films' coercive fields: 4.0 times as large on 9 values (mark 50%). This missed our marks. In clamped AlScN it's 6 times. Films switch by nuclei and moving walls.", "That slope's relative changes, against those of coercive fields: the changes are 39% off; 12 of 14 go the right way. This met our marks.", "Barriers have no measured values. Other dopants weren't checked, nor the effects of vacancies.", "VASP's r²SCAN+rVV10 differs by 1% on 6 barriers (of 228 meV per formula unit on average).", "In undoped crystals, on 24 barriers (of 409 meV per formula unit on average), the differences from the RPA are 3% for r²SCAN+rVV10, 4% for r²SCAN, 8% for PBEsol, 4% for LDA and 2% for HSE06.", "The free path is searched twice, the second time harder, and the lower sound one is kept. ", "Our DFT code warns that the Berry phases' mesh is coarse, but 2×2×4 k-points changed 7 polarisations by 0.2% at most.", "Another quasi-random arrangement of the dopants changed 12 uniform barriers by 4% on average, and 19 meV per formula unit at most."], "starting_state": {"r²SCAN+rVV10": {"a_A": 3.381, "c_A": 5.269, "c_over_a": 1.559, "mean_u": 0.3897, "least_and_most_buckling_of_a_column_A": [0.36, 0.71], "volume_per_cation_site_A3": 26.07, "by_element": {"Ga": {"coordination": 3.9, "bond_A": 1.97, "bader_charge_e": 1.61}, "La": {"coordination": 4.2, "bond_A": 2.352, "bader_charge_e": 1.84}, "Sc": {"coordination": 3.9, "bond_A": 2.097, "bader_charge_e": 1.89}, "N": {"coordination": 3.6, "bond_A": 2.01, "bader_charge_e": -1.71}}}, "gap_eV": {"r²SCAN+rVV10": 2.08, "HSE06": 2.92}}, "uniform_reversal": {"by the layered hexagonal structure": {"motion": "Each buckled layer flattens, and buckles the other way.", "barrier_meV_per_formula_unit": {"r²SCAN+rVV10": 232.0, "r²SCAN": 238.5, "PBEsol": 204.9, "LDA": 210.1, "HSE06": 235.8}, "polarisation_uC_per_cm2": {"r²SCAN+rVV10": 108.5, "r²SCAN": 108.4, "PBEsol": 108.1, "LDA": 109.9}, "steepest_slope_as_a_field_there_and_back_MV_per_cm": {"r²SCAN+rVV10": [21.2, 22.4], "r²SCAN": [21.0, 22.8], "PBEsol": [19.0, 20.3], "LDA": [19.8, 21.0]}, "reversed_state's_energy_meV_per_formula_unit": {"r²SCAN+rVV10": 6.3, "r²SCAN": 5.5, "PBEsol": 4.5, "LDA": 5.8}, "r²SCAN+rVV10": {"anions'_mean_travel_against_the_cations_A": 1.173, "effective_charge_of_an_anion_over_that_travel_e": -3.01, "images": {"charge_switched_uC_per_cm2": [0.0, 6.0, 14.6, 27.6, 48.1, 77.6, 112.4, 143.0, 169.9, 190.2, 203.3, 211.6, 217.0], "energy_meV_per_formula_unit": [0.0, 8.7, 35.9, 80.2, 139.3, 202.5, 231.6, 207.8, 151.2, 91.1, 44.2, 15.5, 6.3], "largest_force_left_eV_per_A": 0.03}}, "top": {"r²SCAN+rVV10": {"a_A": 3.526, "c_A": 4.742, "c_over_a": 1.345, "mean_u": 0.5038, "least_and_most_buckling_of_a_column_A": [-0.03, 0.0], "volume_per_cation_site_A3": 25.53, "by_element": {"Ga": {"coordination": 3.6, "bond_A": 1.984, "bader_charge_e": 1.62}, "La": {"coordination": 4.6, "bond_A": 2.364, "bader_charge_e": 1.81}, "Sc": {"coordination": 4.4, "bond_A": 2.135, "bader_charge_e": 1.9}, "N": {"coordination": 3.6, "bond_A": 2.037, "bader_charge_e": -1.72}}}, "gap_eV": {"r²SCAN+rVV10": 1.63, "HSE06": 2.34}}}}, "lowest_free_path_found": {"search": "PET-MAD relaxed 10 paths, towards 1 reversed state. The one that was kept, by its r²SCAN+rVV10 top, began as the route by the layered hexagonal structure, taken by single columns. It has 18 high summits in PET-MAD, of which r²SCAN+rVV10 refined 1.", "barrier_meV_per_formula_unit": {"r²SCAN+rVV10": 53.0, "r²SCAN": 46.7, "PBEsol": 48.5, "LDA": 53.9, "HSE06": 42.9}, "r²SCAN+rVV10": {"barrier_eV_per_cell": 2.54, "barrier_over_the_lowest_uniform_one": 0.23, "columns_at_the_top": {"under a fifth of the way": 8, "on their way": 1, "over four fifths of the way": 15}}, "top": {"r²SCAN+rVV10": {"a_A": 3.382, "c_A": 5.39, "c_over_a": 1.594, "mean_u": 0.5368, "least_and_most_buckling_of_a_column_A": [-0.78, 0.74], "volume_per_cation_site_A3": 26.7, "by_element": {"Ga": {"coordination": 3.9, "bond_A": 1.963, "bader_charge_e": 1.62}, "La": {"coordination": 4.2, "bond_A": 2.364, "bader_charge_e": 1.85}, "Sc": {"coordination": 3.9, "bond_A": 2.089, "bader_charge_e": 1.88}, "N": {"coordination": 3.5, "bond_A": 2.004, "bader_charge_e": -1.71}}}, "gap_eV": {"r²SCAN+rVV10": 2.13, "HSE06": 2.95}}}, "changes": {"from": "GaN with Sc on 25% of the cation sites, stress-free", "the barrier to uniform reversal by the layered hexagonal structure, in meV per formula unit": {"r²SCAN+rVV10": -36.2, "r²SCAN": -40.3, "PBEsol": -43.4, "LDA": -42.0, "HSE06": -40.3, "methods_agree_on_the_sign": "yes"}, "the barrier on the lowest free path found, in meV per formula unit": {"r²SCAN+rVV10": -42.4, "r²SCAN": -44.0, "PBEsol": -40.2, "LDA": -40.5, "HSE06": -45.2, "methods_agree_on_the_sign": "yes"}, "the polarisation that reverses by the layered hexagonal structure, in μC/cm²": {"r²SCAN+rVV10": -12.9, "r²SCAN": -12.7, "PBEsol": -13.4, "LDA": -13.8, "methods_agree_on_the_sign": "yes"}}, "r²SCAN+rVV10_structure_at_the_top_by_the_layered_hexagonal_structure": {"cell_A": [[10.579, 0.0, 0.0], [0.0, 12.216, 0.0], [0.0, 0.0, 9.483]], "fractional_positions": {"Ga": "0.9986 0.9974 0.9779; 0.1664 0.2347 0.9763; 0.9952 0.1529 0.2181; 0.1810 0.4137 0.2131; 0.9904 0.9963 0.4669; 0.9964 0.1451 0.7239; 0.0044 0.4950 0.9896; 0.1643 0.9243 0.2223; 0.0088 0.5032 0.4610; 0.1670 0.7566 0.4772; 0.9958 0.6764 0.7314; 0.1601 0.9177 0.7206; 0.3431 0.1649 0.2118; 0.4968 0.4079 0.2265; 0.5114 0.2439 0.4788; 0.3368 0.5087 0.9726; 0.4971 0.7589 0.9721; 0.5005 0.9261 0.2143; 0.4966 0.7581 0.4678; 0.5045 0.9186 0.7282; 0.8473 0.2389 0.9851; 0.6640 0.1655 0.2115; 0.6640 0.0082 0.4704; 0.8275 0.2301 0.4566; 0.6724 0.1574 0.7323; 0.8244 0.7602 0.9722; 0.8254 0.9281 0.2145; 0.6585 0.4977 0.4565; 0.6582 0.6764 0.7250; 0.8294 0.9240 0.7362", "La": "0.1683 0.2431 0.4599; 0.1664 0.4168 0.7353; 0.9950 0.6722 0.2222; 0.8322 0.4047 0.7129; 0.6713 0.5015 0.9756; 0.8227 0.7581 0.4863", "Sc": "0.1606 0.7557 0.9605; 0.3264 0.9950 0.9743; 0.5025 0.2514 0.9673; 0.3401 0.9906 0.4703; 0.3417 0.1547 0.7293; 0.5017 0.4187 0.7055; 0.3353 0.6776 0.2175; 0.3407 0.5105 0.4602; 0.3382 0.6802 0.7170; 0.6682 0.0016 0.9750; 0.8412 0.3999 0.2323; 0.6488 0.6785 0.2189", "N": "0.9964 0.9928 0.2227; 0.1781 0.2439 0.2010; 0.9828 0.1518 0.4523; 0.1692 0.4332 0.4605; 0.9974 0.9903 0.7253; 0.1542 0.2186 0.7395; 0.0025 0.1567 0.9961; 0.1751 0.4231 0.9904; 0.0154 0.4810 0.2247; 0.1787 0.7704 0.2118; 0.0194 0.6632 0.4896; 0.1514 0.9163 0.4724; 0.9947 0.5238 0.7304; 0.1574 0.7594 0.7331; 0.9851 0.6642 0.9681; 0.1542 0.9228 0.9741; 0.3324 0.0052 0.2244; 0.5009 0.2469 0.2151; 0.3642 0.1554 0.4855; 0.5057 0.4028 0.4745; 0.3328 0.9839 0.7234; 0.5192 0.2435 0.7347; 0.3330 0.1640 0.9609; 0.4771 0.4159 0.9629; 0.3435 0.4978 0.2312; 0.4914 0.7713 0.2206; 0.3314 0.6875 0.4709; 0.5156 0.9158 0.4701; 0.3473 0.5164 0.7051; 0.5097 0.7632 0.7230; 0.3393 0.6690 0.9701; 0.4971 0.9148 0.9763; 0.6618 0.0061 0.2153; 0.8314 0.2312 0.2303; 0.6641 0.1648 0.4670; 0.8378 0.4146 0.4575; 0.6630 0.9991 0.7338; 0.8385 0.2140 0.7169; 0.6828 0.1732 0.9803; 0.8626 0.3955 0.9886; 0.6589 0.4907 0.2307; 0.8067 0.7740 0.2144; 0.6361 0.6571 0.4606; 0.8242 0.9420 0.4810; 0.6545 0.5216 0.7073; 0.8254 0.7588 0.7435; 0.6593 0.6896 0.9825; 0.8401 0.9204 0.9717"}}, "run_times": ["one route's r²SCAN+rVV10 relaxations and elastic bands in our DFT code, with starts and steps from PET-MAD (96 atoms): 665 s on 8 vCPUs (AMD EPYC).", "a search for paths with PET-MAD, and its r²SCAN+rVV10 saddles in our DFT code, 2 runs (96 atoms): 2,463 to 5,221 s each on 16 vCPUs (AMD EPYC).", "r²SCAN+rVV10 single points in our DFT code, with a search for lower electronic states and Bader charges (96 atoms): 590 s on 16 vCPUs (AMD EPYC).", "the phases, bands and saddle relaxed again in r²SCAN, in our DFT code, with steps from PET-MAD (96 atoms): 556 s on 8 vCPUs (AMD EPYC).", "r²SCAN single points in our DFT code, with a search for lower electronic states (96 atoms): 275 s on 16 vCPUs (Intel Xeon).", "the phases, bands and saddle relaxed again in PBEsol, in our DFT code, with steps from PET-MAD (96 atoms): 409 s on 8 vCPUs (AMD EPYC).", "PBEsol single points in our DFT code, with a search for lower electronic states (96 atoms): 47 s on 16 vCPUs (AMD EPYC).", "the phases, bands and saddle relaxed again in LDA, in our DFT code, with steps from PET-MAD (96 atoms): 531 s on 8 vCPUs (AMD EPYC).", "LDA single points in our DFT code, with a search for lower electronic states (96 atoms): 99 s on 16 vCPUs (AMD EPYC).", "HSE06 single points in our DFT code, with a search for lower electronic states (96 atoms): 1,703 s on 16 vCPUs (AMD EPYC).", "r²SCAN+rVV10 single points in our DFT code, with a search for lower electronic states and Berry phases (96 atoms): 395 s on 16 vCPUs (Intel Xeon).", "r²SCAN single points in our DFT code, with a search for lower electronic states and Berry phases (96 atoms): 337 s on 16 vCPUs (AMD EPYC).", "PBEsol single points in our DFT code, with a search for lower electronic states and Berry phases (96 atoms): 134 s on 16 vCPUs (Intel Xeon).", "LDA single points in our DFT code, with a search for lower electronic states and Berry phases (96 atoms): 257 s on 16 vCPUs (AMD EPYC)."]}